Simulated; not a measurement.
{"formula": "NaCaCeBr6", "space_group": "P-31c", "property": "magnetic ordering temperature, exchange couplings and magnons", "method": {"name": "r²SCAN+U (U = 1 eV on Ce) fit to collinear orders' energies, with a classical Monte Carlo", "program": "The DFT code and UppASD 6.0.2", "known_error": "Our tests had too few crystals with such spins to give its error."}, "notes": ["These values belong to the calculated collinear order, which may well not be the real one, and another order would have others.", "The couplings are from the energies of collinear orders, with the relaxed crystal held. 9 runs were made, in cells of up to 36 atoms. The k-meshes have 9 to 18 points.", "The remaining notes are on the crystal's structure and ground state.", "In our tests on UO₂, CeO₂ and CeF₃, the gap in r²SCAN+U was about 1 to 3 eV too narrow (against the measured gaps in Chen and Kaltsoyannis, J. Phys. Chem. C 126, 11426, 2022; Lukens et al., Chemical Science, 2023; and Itoh et al., Journal of Luminescence, 2009).", "r²SCAN+U can choose the wrong magnetic order, or give one to a crystal that really has none."], "caution": "Some of these results are doubtful; see the notes after them.", "structure": {"cell": {"a": 7.397, "c": 13.057}, "sites": [["Na", "2b", 0, 0, 0], ["Ca", "2c", "1/3", "2/3", 0.25], ["Ce", "2d", "2/3", "1/3", 0.25], ["Br", "12i", 0.003, 0.3474, 0.1261]], "relaxed_in": "r²SCAN+U (U = 1 eV on Ce)", "starting_structure": "a calculated one from the Alexandria database"}, "values": {"curie_temperature_K": null}, "ground_state": {"method": "r²SCAN+U", "program": "dft", "energy_above_hull_meV_per_atom": 19, "magnetic_order": "ferromagnetic", "kind_of_order_is_decided_in_this_method": false}, "notes_on_the_results": {"notes": ["Because of the f moments of Ce, none of the figures below is given as a value.", "They are fitted to E = −Σ J e·e over pairs of unit vectors, so a positive J favours parallel spins. There are 2 couplings, out to 7.8 Å, which take in those of longer bonds. The fit misses the energies by 0.00 meV per spin, where those energies span 0.01 meV per spin. The spins are Ce 1.0 μB, by the orders' net moments. Spin–orbit coupling is left out, and the functional describes the f moments of Ce badly, so what follows may be far from the truth.", "No coupling reaches 0.01 meV, so its spins are as good as free, and there are no values.", "The remaining notes are on the crystal's structure and ground state.", "The magnetic order is undecided, since the lowest states are too close to rank with confidence. The spins lie 7.4 Å or more apart and hardly couple, so they would be paramagnetic at all but the lowest temperatures."]}, "run_times": {"this_property": ["r²SCAN+U single point, 2 runs (18 atoms, 18 k-points, spin-polarised): 76 s to 2.1 min each on 4 vCPUs (Intel Xeon).", "r²SCAN+U single point, 7 runs (36 atoms, spin-polarised): from 20 s to 65 s (both of those: 12 k-points) on 16 vCPUs, summing to 4.4 min.", "Together these used 84 vCPU-minutes."]}}